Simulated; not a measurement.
{"formula": "Sr2Eu(BO3)2", "space_group": "C2/m", "property": "relaxed structure and formation energy", "method": {"name": "r²SCAN", "program": "dft", "known_error": "On oxides and halides in our tests, it missed measured formation enthalpies by 0.07 eV per atom and volumes by 1% on average. Its competing phases and elements may have used any of our builds. Put on one zero, their energies agreed within 0.13 meV per atom in nine of ten, but about one magnetic run in fifty ended in another state."}, "notes": ["A learned potential took the relaxation's first steps, and DFT finished it. No distortion of lower symmetry was looked for, except any that an order of spins or orbitals brings, so the crystal may be unstable against one.", "The hull is built from a list of measured and predicted phases of these elements, in the same method. Most of those were relaxed by a learned potential and then loosely by DFT, which in a few left the potential's cell as it was.", "A label such as O1 counts that element's sites, in the structure's order.", "Our list of phases has no other structure of this formula, so none was compared.", "r²SCAN can make the volume of a compound of divalent Eu 5% too small.", "r²SCAN can choose the wrong magnetic order in a metal."], "caution": "Some of these results are doubtful; see the notes after them.", "structure": {"cell": {"a": 9.384, "b": 5.296, "c": 6.699, "beta": 118.72}, "sites": [["Sr", "4i", 0.2014, 0, 0.678], ["Eu", "2a", 0, 0, 0], ["B", "4i", 0.4598, 0, 0.2613], ["O", "4i", 0.2929, 0, 0.1478], ["O", "8j", 0.0468, 0.2754, 0.316]], "relaxed_in": "r²SCAN", "before_relaxation": {"source": "a calculated one from the Open Quantum Materials Database", "space_group": "C2/m", "cell": {"a": 9.306, "b": 5.31, "c": 6.486, "beta": 118.8}, "sites": [["Sr", "4i", 0.2035, 0, 0.6827], ["Eu", "2a", 0, 0, 0], ["B", "4i", 0.458, 0, 0.2592], ["O", "4i", 0.2888, 0, 0.1449], ["O", "8j", 0.0459, 0.2756, 0.3102]]}}, "values": {"formation_energy_eV_per_atom": -3.029, "energy_above_hull_meV_per_atom": 52, "cohesive_energy_eV_per_atom": 6.23, "band_gap_eV": 0.0, "states_at_fermi_level_per_eV_per_atom": 0.12, "unenhanced_sommerfeld_coefficient_mJ_per_K2_per_mol_of_atoms": 0.27, "density_g_per_cm3": 5.06, "volume_Å3_per_atom": 13.27, "magnetic_order": "ferromagnetic", "kind_of_order_is_decided_in_this_method": false, "net_moment_μB_per_formula_unit": 7.0, "dimensions_of_bonding": 3, "is_polar": false, "nearest_neighbours_Å": {"B–O": 1.37, "Eu–O": 2.43, "Sr–O": 2.59}, "neighbours": {"Sr": "9 O at 2.59 to 2.88 Å", "Eu": "6 O at 2.43 Å [EuO₆ octahedron, angles 74 to 106°]", "B": "3 O (1 at 1.37 and 2 at 1.39 Å)", "O1": "1 B at 1.37 Å, 1 Eu at 2.43 Å and 3 Sr (1 at 2.84 and 2 at 2.88 Å)", "O2": "1 B at 1.39 Å, 1 Eu at 2.43 Å and 3 Sr (1 at 2.59, 1 at 2.63 and 1 at 2.76 Å)"}, "shortest_distances_of_other_pairs_Å": {"Sr–B": 3.01, "Sr–Sr": 3.36, "Sr–Eu": 3.48}, "lowest_mixture_of_other_formulas": [{"formula": "Sr3(BO3)2", "space_group": "R-3c", "share_of_atoms": 0.667, "formation_energy_eV_per_atom": -3.097, "structure_is_from": "the Materials Project"}, {"formula": "Eu5O(BO3)3", "space_group": "Cm", "share_of_atoms": 0.294, "formation_energy_eV_per_atom": -3.099, "structure_is_by_analogy": true}, {"formula": "Eu12O3(BO3)8", "space_group": "P-62m", "share_of_atoms": 0.032, "formation_energy_eV_per_atom": -3.142, "structure_is_by_analogy": true}, {"formula": "EuB6", "space_group": "Pm-3m", "share_of_atoms": 0.007, "formation_energy_eV_per_atom": -0.55, "structure_is_from": "the Materials Project"}], "energy_above_that_mixture_meV_per_atom": 52}, "notes_on_the_results": {"notes": ["The states at the Fermi level are averaged over about 0.1 eV. Its bands overlap so little that this average may be what gives it most of them, so they and the Sommerfeld coefficient are only rough.", "Through its 9 O, Sr shares faces with 1 Sr and 1 Eu, edges with 4 Sr, 3 Eu and 3 B, and corners with 6 Sr and 3 B. Through its 6 O, Eu shares faces with 2 Sr, edges with 6 Sr, and corners with 6 B. Through its 3 O, B shares edges with 3 Sr, and corners with 3 Sr and 3 Eu.", "The formation energy is relative to fcc Sr (ferromagnetic in r²SCAN, unlike the real metal; the moments lower that metal by about 8 meV per Sr atom), distorted bcc Eu (antiferromagnetic in r²SCAN), α-rhombohedral B and O₂ molecules.", "The magnetic order is undecided, since the lowest states are too close to rank with confidence.", "It has no gap, as the valence and conduction bands overlap, by at least 0.03 eV. r²SCAN puts europium's filled 4f states too high, which often closes a gap, and then makes its magnetic order unreliable. In that functional the crystal's electrons nearly fill whole bands, so the real one may well be a semiconductor."]}, "run_times": {"relaxation_and_ground_state": ["The learned potential PET-OMat, first guess at the structure, which DFT may not use (11 atoms): 10 s on 4 vCPUs (Intel Xeon).", "r²SCAN single point (11 atoms, 60 k-points, spin-polarised): 18 s on 4 vCPUs (Intel Xeon).", "r²SCAN single point, 12 runs (spin-polarised): from 3 s (11 atoms, 200 k-points, light settings) to 31 s (22 atoms, 300 k-points) on 16 vCPUs, summing to 2.1 min.", "r²SCAN relaxation (11 atoms, 240 k-points, spin-polarised, 6 steps): 34 s on 16 vCPUs (Intel Xeon).", "r²SCAN single point with band energies, 2 runs (11 atoms, 600 k-points, spin-polarised): 23 s (bands at 31 k-points) and 35 s (bands at 426 k-points) on 16 vCPUs (Intel Xeon).", "Together these used 59 vCPU-minutes."]}}